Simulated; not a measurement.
{"formula": "MoFe2GaN", "space_group": "P4/mmm", "property": "Bader charges", "method": {"name": "r²SCAN, with Bader's analysis of the density", "program": "our DFT code", "known_error": "In our tests on over 100 crystals, our DFT code's and VASP's mean charges of an element differed by 0.01 e in the median, and by about 0.3 e at most, in perchlorates, where our DFT code's match a calculation with all the electrons."}, "notes": ["A Bader charge is not an oxidation state: in a salt it's usually smaller, and in an alloy it also counts how the atoms share the space.", "Our own script averages the atoms' charges, and gives any maximum of the density on a bond between two like atoms of a non-metal or metalloid to those atoms.", "Electrons between the atoms, as in an electride, count as an atom's unless the density has a maximum there.", "The remaining notes are on the crystal's structure and ground state.", "r²SCAN can give a metal moments that are too large, or that the real one lacks, and can choose the wrong order."], "values": {"mean_charges_e": {"Mo": 0.71, "Fe": 0.49, "Ga": -0.14, "N": -1.55}, "mean_basin_volumes_Å3": {"Mo": 14.3, "Fe": 11.0, "Ga": 14.8, "N": 8.2}}, "structure": {"cell": {"a": 3.809, "c": 4.089}, "sites": [["Mo", "1a", 0, 0, 0], ["Fe", "2e", 0, 0.5, 0.5], ["Ga", "1c", 0.5, 0.5, 0], ["N", "1b", 0, 0, 0.5]], "relaxed_in": "r²SCAN", "starting_structure": "a calculated one from the Alexandria database"}, "ground_state": {"method": "r²SCAN", "program": "our DFT code", "energy_above_hull_meV_per_atom": 144, "magnetic_order": "ferromagnetic"}, "run_times": {"this_property": ["Our DFT code, r²SCAN single point with Bader charges (5 atoms, 1,452 k-points, spin-polarised): 48 s on 4 vCPUs (AMD EPYC)."]}}